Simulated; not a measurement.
{"formula": "La6CoNiSn2", "space_group": "I4/mmm", "property": "magnetic ground state among collinear orders", "method": {"name": "r²SCAN", "program": "dft", "known_error": "On metals of V to Ni other than oxides and halides in our tests, it told rightly whether a magnet has a net moment or is an antiferromagnet in 82 of 96, made strong magnets' net moments 14% too large on average, and gave moments to 13 of 22 that have no magnetic order. Its competing phases and elements may have used any of our builds. Put on one zero, their energies agreed within 0.13 meV per atom in nine of ten, but about one magnetic run in fifty ended in another state."}, "notes": ["The values leave out spin–orbit coupling.", "r²SCAN puts the magnetic metals Cr, Fe and Co too low in energy beside many of their compounds, so one that has been made can seem unstable, most of all where that element is among its competing phases."], "structure": {"cell": {"a": 7.501, "c": 10.824}, "sites": [["La", "4e", 0, 0, 0.2672], ["La", "8h", 0.2373, 0.2373, 0], ["Co", "2a", 0, 0, 0], ["Ni", "2b", 0, 0, 0.5], ["Sn", "4d", 0, 0.5, 0.25]], "relaxed_in": "r²SCAN", "starting_structure": "a calculated one from the Alexandria database"}, "values": {"magnetic_order": "none", "kind_of_order_is_decided_in_this_method": true, "net_moment_μB_per_formula_unit": 0.0}, "ground_state": {"method": "r²SCAN", "program": "dft", "energy_above_hull_meV_per_atom": 53}, "notes_on_the_results": {"notes": ["No lower state came from starting with parallel spins."]}}